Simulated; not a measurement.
{"formula": "NaGdF4", "space_group": "I4_1/amd", "property": "relaxed structure and formation energy", "method": {"name": "r²SCAN", "program": "dft", "known_error": "On oxides and halides in our tests, it missed measured formation enthalpies by 0.07 eV per atom and volumes by 1% on average. Its competing phases and elements may have used any of our builds. Put on one zero, their energies agreed within 0.13 meV per atom in nine of ten, but about one magnetic run in fifty ended in another state."}, "notes": ["A learned potential took the relaxation's first steps, and DFT finished it. No distortion of lower symmetry was looked for, except any that an order of spins or orbitals brings, so the crystal may be unstable against one.", "The hull is built from a list of measured and predicted phases of these elements, in the same method. Most of those were relaxed by a learned potential and then loosely by DFT, which in a few left the potential's cell as it was.", "The formation energy is relative to bcc Na, ferromagnetic hcp Gd and F₂ molecules.", "The gap of a halide in r²SCAN is typically 25 to 35% too narrow, by our tests.", "r²SCAN can choose the wrong magnetic order, or give one to a crystal that really has none."], "caution": "Some of these results are doubtful; see the notes after them.", "structure": {"origin_choice": 2, "cell": {"a": 5.468, "c": 10.881}, "sites": [["Na", "4a", 0, 0.75, 0.125], ["Gd", "4b", 0, 0.25, 0.375], ["F", "16f", 0.2645, 0, 0]], "relaxed_in": "r²SCAN", "before_relaxation": {"source": "a calculated one from the Open Quantum Materials Database", "space_group": "I4_1/amd", "origin_choice": 2, "cell": {"a": 5.342, "c": 10.645}, "sites": [["Na", "4a", 0, 0.75, 0.125], ["Gd", "4b", 0, 0.25, 0.375], ["F", "16f", 0.2596, 0, 0]]}}, "values": {"formation_energy_eV_per_atom": -3.933, "energy_above_hull_meV_per_atom": 25, "cohesive_energy_eV_per_atom": 5.37, "band_gap_eV": 5.95, "gap_is_direct": false, "least_direct_gap_eV": 6.5, "density_g_per_cm3": 5.23, "volume_Å3_per_atom": 13.55, "magnetic_order": "ferromagnetic", "kind_of_order_is_decided_in_this_method": false, "net_moment_μB_per_formula_unit": 7.0, "dimensions_of_bonding": 3, "is_polar": false, "nearest_neighbours_Å": {"Gd–F": 2.32, "Na–F": 2.41}, "neighbours": {"Na": "8 F at 2.41 Å [NaF₈ cube]", "Gd": "8 F at 2.32 Å [GdF₈ cube]", "F": "2 Gd at 2.32 Å and 2 Na at 2.41 Å"}, "shortest_distances_of_other_pairs_Å": {"Na–Na": 3.86, "Na–Gd": 3.86, "Gd–Gd": 3.86}, "lowest_mixture_of_other_formulas": [{"formula": "GdF3", "space_group": "Pnma", "share_of_atoms": 0.667, "formation_energy_eV_per_atom": -4.412, "structure_is_by_analogy": true}, {"formula": "NaF", "space_group": "Fm-3m", "share_of_atoms": 0.333, "formation_energy_eV_per_atom": -2.951, "structure_is_from": "the Materials Project"}], "energy_above_that_mixture_meV_per_atom": -8}, "measured": ["Measured on NaGdF4 (alloy, P-6): formation enthalpy -2306 kJ/mol, or -3.983 eV/atom (298 K, oxide melt solution calorimetry).", "Measured on NaGdF4 (alloy, P-6): formation enthalpy -2306 kJ/mol (298 K, oxide melt solution calorimetry)."], "notes_on_the_results": {"notes": ["The lowest orders that were compared lie within 1 meV per magnetic atom of each other, so in this method the crystal would order only below about 10 K, if at all, unless other pairs of spins couple more strongly.", "Through its 8 F, Na shares edges with 4 Na and 8 Gd. Through its 8 F, Gd shares edges with 8 Na and 4 Gd.", "The crystal lies 25 meV per atom above another structure of this formula, one from the Materials Project in space group P1. That structure has a formation energy of −3.958 eV per atom and 12.5 Å³ per atom, and is listed with 18 atoms in its primitive cell. On its own mesh of k-points, that structure's gap is 6.4 eV in r²SCAN (a full calculation may find another magnetic order, and a gap that differs by about 1 eV).", "The relaxed crystal is itself among the listed phases, one built by analogy with a form of NaHoF₄.", "The magnetic order is undecided, since the lowest states are too close to rank with confidence.", "The gap depends on the order: in r²SCAN and on the same k-points, another state, with opposed spins and no net moment, has a gap that is 0.18 eV wider.", "The band gap runs from the top of the valence bands at Γ in the majority spin to the bottom of the conduction bands at the zone-boundary point k = (0.5, 0, 0.5) in the other. The least direct gap within one spin lies at Γ. Here k is in the reciprocal axes of the conventional cell."]}, "run_times": {"relaxation_and_ground_state": ["The learned potential PET-OMat, first guess at the structure, which DFT may not use (12 atoms): 8 s on 4 vCPUs (AMD EPYC).", "r²SCAN single point, 9 runs (spin-polarised): from 8 s (12 atoms, 75 k-points) to 35 s (12 atoms, 245 k-points) on 4 vCPUs, summing to 3.0 min.", "r²SCAN single point, 3 runs (24 atoms, spin-polarised, light settings): from 9 s (64 k-points) to 13 s (54 k-points) on 16 vCPUs (Intel Xeon), summing to 32 s.", "r²SCAN relaxation (12 atoms, 75 k-points, spin-polarised, 5 steps): 20 s on 4 vCPUs (Intel Xeon).", "r²SCAN single point with band energies (12 atoms, 245 k-points, bands at 62 k-points, spin-polarised): 17 s on 16 vCPUs (Intel Xeon).", "r²SCAN single point with band energies (12 atoms, 245 k-points, bands at 18 k-points, spin-polarised): 16 s on 4 vCPUs (AMD EPYC).", "Together these used 28 vCPU-minutes."]}}